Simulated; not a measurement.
{"formula": "Y2Cu2O5", "space_group": "Pna2_1", "property": "band gap and magnetic moments under pressure", "method": {"name": "r²SCAN, from cells of slightly less and more volume with the shape and atoms relaxed, at 0 K", "program": "dft", "known_error": "In our tests of r²SCAN on nine mostly stiff crystals without moments, the gap's dE/d ln V was on average 1.0 eV from the measured one and its dE/dP 7 meV per GPa, though a soft crystal's error per GPa can be many times that, and those tests say nothing of a magnet's slopes."}, "notes": ["The remaining notes are on the crystal's structure and ground state.", "r²SCAN can choose the wrong magnetic order, or give one to a crystal that really has none."], "caution": "Some of these results are doubtful; see the notes after them.", "values": {"gap_slope_with_pressure_meV_per_GPa": 4.7, "gap_slope_with_log_volume_eV": -0.6, "least_direct_gap_slope_with_log_volume_eV": -0.5, "log_moment_slope_with_log_volume": 0.08, "hydrostatic_bulk_modulus_GPa": 129}, "structure": {"cell": {"a": 10.804, "b": 3.506, "c": 12.451}, "sites": [["Y", "4a", 0.0429, 0.2203, 0], ["Y", "4a", 0.2074, 0.2194, 0.3281], ["Cu", "4a", 0.0116, 0.34, 0.7161], ["Cu", "4a", 0.2378, 0.1556, 0.6125], ["O", "4a", 0.075, 0.7264, 0.3545], ["O", "4a", 0.0725, 0.2775, 0.5666], ["O", "4a", 0.1248, 0.3467, 0.1641], ["O", "4a", 0.1754, 0.7234, 0.9743], ["O", "4a", 0.1768, 0.2164, 0.7625]], "relaxed_in": "r²SCAN", "starting_structure": "a measured one from the Crystallography Open Database"}, "ground_state": {"method": "r²SCAN", "program": "dft", "energy_above_hull_meV_per_atom": 31, "band_gap_eV": 1.45, "magnetic_order": "antiferromagnetic"}, "notes_on_the_results": {"notes": ["With 2% less and more volume (steps of 0.02 in ln V), and the shape and atoms relaxed, in the same magnetic order, the pressure changes by +2.66 and −2.52 GPa, which is a bulk modulus of 129 GPa. Each 1% of volume changes a by 0.29%, b by 0.43% and c by 0.28%.", "The r²SCAN gap changes by +11 meV when squeezed and by −13 meV when stretched, so dE/d ln V is −0.60 eV and dE/dP is 4.7 meV per GPa.", "The least direct gap changes by +9 meV when squeezed and by −11 meV when stretched, so its dE/d ln V is −0.50 eV and its dE/dP is 3.9 meV per GPa.", "The integral of the spin density's size, which is 0.24 μB per atom, changes by −0.15% when squeezed and by +0.16% when stretched, so d ln m/d ln V is 0.08.", "A slope of under 1 eV in the volume is within the method's error, so even its sign is unsure.", "The remaining notes are on the crystal's structure and ground state.", "Without a U, the gap in r²SCAN of a compound with moments on an open d shell can be several times too narrow."]}, "run_times": {"this_property": ["r²SCAN relaxation in a fixed cell, 6 runs (36 atoms, 108 k-points, spin-polarised): from 2.0 min (2 steps) to 4.0 min (5 steps) on 16 vCPUs (AMD EPYC), summing to 18 min.", "r²SCAN single point with band energies, 3 runs (36 atoms, 108 k-points, spin-polarised): from 1.7 min (bands at 37 k-points) to 2.6 min (bands at 47 k-points) on 16 vCPUs (AMD EPYC), summing to 6.4 min.", "Together these used 6.6 vCPU-hours."]}}